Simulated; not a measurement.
{"formula": "Sr3Sc2O5Br2", "space_group": "I4/mmm", "property": "relaxed structure and formation energy", "method": {"name": "r²SCAN+rVV10", "program": "dft", "known_error": "On layered crystals in our tests, it missed measured formation enthalpies by 0.08 eV per atom and volumes by 1.9% on average. Its competing phases and elements may have used any of our builds. Put on one zero, their energies agreed within 0.13 meV per atom in nine of ten, but about one magnetic run in fifty ended in another state."}, "notes": ["A learned potential took the relaxation's first steps, and DFT finished it. No distortion of lower symmetry was looked for, except any that an order of spins or orbitals brings, so the crystal may be unstable against one.", "The hull is built from a list of measured and predicted phases of these elements, in the same method. Most of those were relaxed by a learned potential and then loosely by DFT, which in a few left the potential's cell as it was.", "In our tests the cohesive energies of 22 transition metals missed by 0.4 eV per atom on average, and a compound carries its elements' errors in proportion.", "A label such as Sr1 counts that element's sites, in the structure's order.", "Our list of phases has no other structure of this formula, so none was compared.", "The gap in r²SCAN+rVV10 is typically 20 to 30% too narrow, by our tests."], "values": {"formation_energy_eV_per_atom": -3.307, "energy_above_hull_meV_per_atom": 1, "cohesive_energy_eV_per_atom": 5.93, "band_gap_eV": 4.61, "gap_is_direct": false, "least_direct_gap_eV": 4.81, "density_g_per_cm3": 4.71, "volume_Å3_per_atom": 17.43, "magnetic_order": "none", "dimensions_of_bonding": 3, "is_polar": false, "nearest_neighbours_Å": {"Sc–O": 1.96, "Sr–O": 2.55, "Sc–Br": 3.05}, "neighbours": {"Sr1": "12 O (4 at 2.91 and 8 at 3.02 Å) [SrO₁₂ cuboctahedron]", "Sr2": "4 O at 2.55 Å, 5 Br (4 at 3.18 and 1 at 3.63 Å) and 4 Sc at 3.40 Å", "Sc": "5 O (1 at 1.96 and 4 at 2.07 Å) and 1 Br at 3.05 Å [ScO₅Br octahedron, uneven bonds, angles 83 to 97°]", "O1": "2 Sc at 1.96 Å (180° apart) and 4 Sr at 2.91 Å", "O2": "2 Sc at 2.07 Å (166° apart) and 4 Sr (2 at 2.55 and 2 at 3.02 Å)", "Br": "1 Sc at 3.05 Å and 5 Sr (4 at 3.18 and 1 at 3.63 Å)"}, "shortest_distances_of_other_pairs_Å": {"Sr–Sr": 3.72, "Sc–Sc": 3.92}, "lowest_mixture_of_other_formulas": [{"formula": "Sr2ScO3Br", "space_group": "P4/nmm", "share_of_atoms": 0.467, "formation_energy_eV_per_atom": -3.282, "structure_is_by_analogy": true}, {"formula": "SrSc2O4", "space_group": "Pnma", "share_of_atoms": 0.35, "formation_energy_eV_per_atom": -3.716, "structure_is_from": "the Materials Project"}, {"formula": "Sr4OBr6", "space_group": "P6_3mc", "share_of_atoms": 0.183, "formation_energy_eV_per_atom": -2.597, "structure_is_from": "the Materials Project"}], "energy_above_that_mixture_meV_per_atom": 1}, "structure": {"cell": {"a": 4.114, "c": 24.707}, "sites": [["Sr", "2a", 0, 0, 0], ["Sr", "4e", 0, 0, 0.1505], ["Sc", "4e", 0, 0, 0.4206], ["O", "2b", 0, 0, 0.5], ["O", "8g", 0, 0.5, 0.0894], ["Br", "4e", 0, 0, 0.2973]], "relaxed_in": "r²SCAN+rVV10", "before_relaxation": {"source": "a calculated one, made by putting other elements into a structure from the Materials Project or the Crystallography Open Database and relaxing it with the learned potential PET-OMat", "space_group": "I4/mmm", "cell": {"a": 4.151, "c": 26.227}, "sites": [["Sr", "2a", 0, 0, 0], ["Sr", "4e", 0, 0, 0.1434], ["Sc", "4e", 0, 0, 0.4243], ["O", "2b", 0, 0, 0.5], ["O", "8g", 0, 0.5, 0.0855], ["Br", "4e", 0, 0, 0.3051]]}}, "notes_on_the_results": {"notes": ["Through its 12 O, Sr1 shares faces with 6 Sr and 8 Sc, and corners with 12 Sr. Through its 4 O and 5 Br, Sr2 shares faces with 5 Sr and 4 Sc, edges with 4 Sr, and corners with 8 Sr and 1 Sc. Through its 5 O and 1 Br, Sc shares faces with 8 Sr, and corners with 1 Sr and 5 Sc (Sc–O–Sc 166 to 180°).", "The crystal's strongest bonds, judged by their lengths, formed layers before its relaxation, and now form a three-dimensional network. A bond that joins them, Sr–Br, has shortened from 4.24 to 3.63 Å.", "The formation energy is relative to fcc Sr (ferromagnetic in r²SCAN+rVV10, unlike the real metal; the moments lower that metal by about 8 meV per Sr atom), hcp Sc (ferromagnetic in r²SCAN+rVV10, unlike the real metal; the moments lower that metal by about 40 meV per Sc atom), O₂ molecules and solid Br₂.", "No moments survive from a start with parallel spins.", "The band gap is indirect, from the zone-boundary point k = (0.5, 0.5, 0) to Γ. The least direct gap lies at Γ. Here k is in the reciprocal axes of the conventional cell."]}, "run_times": {"relaxation_and_ground_state": ["r²SCAN+rVV10 single point (12 atoms, 49 k-points, spin-polarised): 13 s on 4 vCPUs (Intel Xeon).", "r²SCAN+rVV10 relaxation, 2 runs (12 atoms): 8 s (243 k-points, 2 steps) and 17 s (49 k-points, 8 steps) on 4 vCPUs.", "r²SCAN+rVV10 single point with band energies, 2 runs (12 atoms, 49 k-points): 8 s (bands at 11 k-points) and 10 s (bands at 45 k-points) on 4 vCPUs.", "Together these used 3.7 vCPU-minutes."]}}